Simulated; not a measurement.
{"formula": "EuAu3(CN)6·3H2O", "space_group": "P6_3/mcm", "property": "dielectric response", "method": {"name": "PBEsol+U (U = 8.8 eV on Eu) perturbation theory, at 0 K, in its magnetic order and averaged over that order's domains", "program": "dft", "known_error": "In our tests of PBEsol on magnetic insulators, nearly all with a U, the electronic permittivity was typically 17% above the measured one (17 crystals, whose mean errors ran from 5 to 40%), and the static one typically 15% off, mostly too high, and at worst by about 43% (19, many measured at room temperature), but no tested crystal was molecular or hydrogen-bonded."}, "notes": ["HSE06, or a U, can also open a gap in a crystal that is really a metal, and an insulator's response then doesn't apply to it.", "Harmonic stretches of bonds to H lie several per cent above the real ones.", "Any group that turns in the real crystal, and would add to the static permittivity, is held here in one orientation.", "The indices and the reflectance, at normal incidence, hold well below the gap and above the vibrations, and the polarisability is by Clausius and Mossotti's relation. A single permittivity is a mean over directions, and the single index and the reflectance follow from the mean electronic permittivity. The principal indices are listed lowest first, and the birefringence is their spread.", "Tensors have x along a and y in the plane of a and b, and a Born tensor is that of the atom at its site's listed position, with a row for each direction of the field.", "The listed frequencies are harmonic, at Γ and transverse, with each degenerate set given once. Stability away from Γ wasn't calculated.", "The remaining notes are on the crystal's structure and ground state.", "r²SCAN can make the volume of a compound of divalent Eu 5% too small. It also binds trivalent Eu too weakly, by about 0.6 eV for each Eu atom beyond its usual error, in our test against measurement."], "caution": "Some of these results are doubtful; see the notes after them.", "values": {"static_permittivity": 6.78, "electronic_permittivity": 4.68, "ionic_permittivity": 2.1, "refractive_index": 2.16, "principal_refractive_indices": [1.995, 2.243, 2.243], "birefringence": 0.248, "reflectance_below_the_gap": 0.135, "electronic_polarisability_Å3_per_formula_unit": 42.9, "static_permittivity_tensor": [[7.25, 0, 0], [0, 7.25, 0], [0, 0, 5.83]], "electronic_permittivity_tensor": [[5.03, 0, 0], [0, 5.03, 0], [0, 0, 3.98]], "born_charges_e": [{"site": "Eu", "mean": 4.57, "tensor": [[4.01, 0, 0], [0, 4.01, 0], [0, 0, 5.68]]}, {"site": "Au", "mean": 0.39, "tensor": [[0.27, 0, 0.83], [0, 1.21, 0], [0.31, 0, -0.29]]}, {"site": "C", "mean": 0.08, "tensor": [[-0.07, 0, -0.77], [0, -0.57, 0], [-0.54, 0, 0.88]]}, {"site": "O", "mean": -1.25, "tensor": [[-1.33, 0, 0], [0, -0.78, 0], [0, 0, -1.64]]}, {"site": "N", "mean": -1.02, "tensor": [[-0.87, 0, 0.58], [0, -0.38, 0], [0.53, 0, -1.79]]}, {"site": "H", "mean": 0.6, "tensor": [[0.52, 0, -0.34], [0, 0.36, 0], [-0.42, 0, 0.93]]}], "infrared_active_frequencies_cm-1": [43, 46, 53, 72, 98, 141, 165, 171, 213, 260, 336, 389, 423, 425, 444, 456, 460, 534, 1570, 2139, 2143, 3456, 3507], "permittivity_that_each_adds": [0.09, 0.0, 0.0, 0.08, 0.02, 0.36, 0.1, 0.9, 0.0, 0.02, 0.0, 0.34, 0.0, 0.0, 0.0, 0.01, 0.03, 0.06, 0.01, 0.01, 0.02, 0.01, 0.03], "other_optical_frequencies_cm-1": [29, 43, 43, 52, 73, 73, 76, 78, 80, 87, 90, 121, 126, 131, 137, 146, 154, 154, 157, 162, 177, 186, 191, 198, 217, 248, 252, 263, 330, 334, 341, 342, 344, 345, 349, 352, 354, 354, 358, 385, 387, 400, 418, 429, 430, 438, 442, 456, 468, 489, 490, 497, 504, 526, 527, 548, 553, 555, 589, 589, 1565, 1566, 1570, 2139, 2159, 2163, 2163, 2177, 2177, 3458, 3468, 3468, 3500, 3502, 3541], "highest_polar_longitudinal_frequency_cm-1": 3541}, "structure": {"cell": {"a": 6.277, "c": 19.092}, "sites": [["Eu", "2a", 0, 0, 0.25], ["Au", "6f", 0.5, 0, 0], ["C", "12k", 0.361, 0, 0.0932], ["O", "6g", 0.6173, 0, 0.25], ["N", "12k", 0.2767, 0, 0.1473], ["H", "12k", 0.4755, 0, 0.7093]], "relaxed_in": "r²SCAN+rVV10", "starting_structure": "a measured one from the Crystallography Open Database"}, "ground_state": {"method": "r²SCAN+rVV10", "program": "dft", "energy_above_hull_meV_per_atom": 274, "magnetic_order": "ferromagnetic", "kind_of_order_is_decided_in_this_method": false}, "notes_on_the_results": {"notes": ["Those differ slightly, which adds to the error of any difference between the runs, and can by itself fail a check.", "In r²SCAN+rVV10 the gap is under 0.3 eV, so the crystal was relaxed again in PBEsol+U, with a U of 8.8 eV on Eu. These results are for that crystal, and the structure that is given is the one from which it began. The new cell is 0.2% larger, and its gap on the k-mesh is 0.94 eV.", "The k-mesh may be coarse for the vibrations. It wasn't refined further, since a small error in their forces would change the static permittivity by under 4%.", "The least direct gap is only 0.94 eV in PBEsol+U, whose gaps are usually too narrow, so the electronic permittivity and the figures that grow with it may be too large. In our tests r²SCAN's ε∞ was 7% above measurement in GaAs, but 29% in Cu₂O, whose band edge has d states.", "Of the 2.10 that the ions add to the mean permittivity, 0.90 comes from the vibration at 171 cm⁻¹ (kinetic energy 52% N, 28% Eu and 10% C), 0.36 from that at 141 cm⁻¹ (67% Eu and 25% Au) and 0.34 from that at 389 cm⁻¹ (80% H and 13% C). The polar vibrations' mean frequency, weighted by what each adds and taken over inverse squares, is 166 cm⁻¹. That leaves out those under 72 cm⁻¹, which together add only 0.09.", "The lowest optical vibration's kinetic energy is 93% Au, and the highest one's 92% H.", "The crystal has no gap in r²SCAN+rVV10, and a separate run found one of 0.20 eV in HSE06. That gap is without spin–orbit coupling, which could narrow or close it.", "With so narrow a gap the electronic permittivity can be far off.", "The structure's symmetry forbids piezoelectricity.", "The remaining notes are on the crystal's structure and ground state.", "Its volume ends 7% smaller than in the measured structure from which it began.", "Its Eu has a moment of about 6 μB, which marks it as trivalent, or nearly so. The real trivalent ion has no moment in its ground state, since its orbital moment, which is left out here, cancels its spin. r²SCAN+rVV10 also puts its one empty majority-spin 4f level at or just above the Fermi level, which closes any real gap or makes it far too narrow.", "The magnetic order is undecided, since the lowest states are too close to rank with confidence.", "A distortion to a lower symmetry shifts atoms by up to 0.02 Å, which is averaged out in the structure that is given.", "The ground state's Fermi level lies about 0.2 eV below a gap of about 1.7 eV, with 2 holes between them for every 50 atoms. A functional without exact exchange, or a high symmetry, can spread out a carrier that the real crystal traps. r²SCAN puts europium's filled 4f states too high, which often closes a gap, and then makes its magnetic order unreliable. In that functional the crystal's electrons nearly fill whole bands, so the real one may well be a semiconductor.", "r²SCAN+rVV10 can choose the wrong magnetic order in a metal."]}, "run_times": {"this_property": ["PBEsol+U single point, 4 runs (spin-polarised): from 40 s (50 atoms, 60 k-points) to 2.7 min (100 atoms, 48 k-points) on 16 vCPUs (Intel Xeon), summing to 5.3 min.", "PBEsol+U search for the lowest filling of the orbitals (100 atoms, 4 k-points, spin-polarised, light settings): 24 min on 16 vCPUs (Intel Xeon).", "PBEsol+U single point (100 atoms, 8 k-points, spin-polarised): 93 s on 16 vCPUs (AMD EPYC).", "PBEsol+U relaxation (100 atoms, 16 k-points, spin-polarised, 7 steps): 2.1 min on 16 vCPUs (Intel Xeon).", "PBEsol+U single point with band energies, 2 runs (50 atoms, 60 k-points, spin-polarised): 55 s (bands at 20 k-points) and 84 s (bands at 82 k-points) on 16 vCPUs (Intel Xeon).", "PBEsol+U DFPT Γ-point phonons, permittivity and Born charges with their ground state (50 atoms, 42 k-points, spin-polarised): 3.2 h on 32 vCPUs (Intel Xeon).", "Together these used 113 vCPU-hours."]}}